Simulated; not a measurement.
{"formula": "NbV3O8", "space_group": "Cm", "property": "phonon spectrum", "method": {"name": "harmonic phonons by finite displacements in r²SCAN+U", "program": "The DFT code for the forces and phonopy 4.13 for the dynamical matrices, with our own scripts for the force constants, their interpolation and the sums", "known_error": "In our tests of r²SCAN on magnetic insulators, mostly with a U, the highest optical frequency at Γ, without any longitudinal shift, was typically 1% from the measured one and at worst 35% (17 crystals), and the entropy, which lacks the spins' part, up to 22% too low (4). Those tests had phonopy's usual interpolation, and not this one, which hasn't been tested against measurement. It's least sure for the softest sound waves, which it can make too stiff or too soft, and so for the displacements, above all in layers, chains or molecules."}, "notes": ["The force constants are from frozen waves at 8 distinct wavevectors, on a superlattice that is at least 7 Å across.", "Its magnetic state has less symmetry than its space group, as has any distortion that comes with it, which can split modes, and where it makes two kinds of one named point, the softer is listed.", "The LO–TO splitting is from Born charges and ε∞ found by perturbation theory with PBEsol+U, on the crystal as relaxed in PBEsol+U, with a U of 2.4 eV on V, so the longitudinal modes and the highest frequency are less sure than the rest.", "The optical frequencies at Γ are without the shift of the longitudinal modes.", "On a superlattice under 10 Å across the displacements may be off by 5% or more, since it has few of the long waves on which they rest.", "The sums over the modes are given whether or not the crystal survives to each temperature, and leave out anharmonicity, thermal expansion and the spins' part.", "An instability between the calculated wavevectors could be missed, as could a weak one to a uniform strain.", "The Debye temperature is that of a Debye spectrum with the same mean frequency, and can lie far from the usual one, which rests on the sound waves.", "Wavevectors q are in the reciprocal axes of the conventional cell.", "The remaining notes are on the crystal's structure and ground state.", "In our tests on oxides, the gap in r²SCAN with a U missed measured ones by 0.5 eV on average, and was about as often too wide as too narrow.", "r²SCAN+U can choose the wrong magnetic order, or give one to a crystal that really has none."], "values": {"has_imaginary_modes": false, "highest_frequency_cm-1": 934, "optical_frequencies_at_gamma_cm-1": [123, 131, 154, 173, 185, 195, 226, 237, 253, 264, 289, 293, 313, 315, 328, 345, 366, 381, 392, 405, 427, 433, 442, 484, 495, 543, 548, 582, 679, 685, 734, 872, 899], "highest_longitudinal_frequency_at_gamma_cm-1": 931, "frequencies_at_zone_boundary_cm-1": {"q = (1, 0, 0)": [55, 93, 116, 129, 161, 172, 177, 198, 226, 227, 243, 257, 264, 272, 288, 293, 304, 310, 324, 343, 373, 391, 432, 440, 447, 458, 491, 500, 553, 582, 635, 685, 700, 772, 900, 906], "q = (0, 0, 1/2)": [63, 72, 97, 118, 158, 161, 163, 184, 193, 222, 237, 251, 263, 284, 292, 298, 317, 324, 337, 375, 382, 403, 422, 441, 448, 473, 495, 496, 544, 556, 581, 683, 685, 763, 879, 934], "q = (1, 0, 1/2)": [89, 93, 106, 150, 162, 163, 191, 200, 207, 224, 242, 253, 275, 289, 292, 297, 306, 311, 323, 340, 381, 385, 420, 440, 446, 466, 493, 500, 565, 580, 611, 686, 692, 803, 877, 916], "q = (1/2, 1/2, 1/2)": [109, 129, 145, 156, 163, 180, 204, 217, 249, 254, 262, 276, 301, 311, 313, 331, 338, 354, 371, 382, 383, 397, 418, 423, 428, 464, 508, 527, 603, 632, 647, 684, 718, 803, 892, 909], "q = (1/2, 1/2, 0)": [115, 125, 132, 158, 171, 176, 195, 207, 244, 245, 266, 283, 294, 311, 312, 340, 350, 353, 367, 378, 387, 396, 403, 416, 428, 470, 508, 528, 603, 634, 647, 685, 735, 793, 890, 903]}, "dispersion_cm-1": {"(ζ, 0, 0)": {"ζ = 0": [0, 0, 0, 123, 131, 154, 173, 185, 195, 226, 239, 253, 264, 289, 293, 313, 315, 328, 345, 366, 382, 393, 419, 433, 442, 466, 486, 495, 547, 582, 617, 684, 693, 770, 889, 907], "ζ = 1/2*": [39, 53, 105, 126, 141, 157, 173, 192, 209, 225, 242, 252, 264, 285, 293, 301, 311, 326, 329, 353, 374, 402, 421, 440, 442, 463, 489, 497, 548, 582, 627, 685, 697, 772, 894, 906], "ζ = 1": [55, 93, 116, 129, 161, 172, 177, 198, 226, 227, 243, 257, 264, 272, 288, 293, 304, 310, 324, 343, 373, 391, 432, 440, 447, 458, 491, 500, 553, 582, 635, 685, 700, 772, 900, 906]}, "(0, ζ, 0)": {"ζ = 0": [0, 0, 0, 126, 131, 154, 179, 185, 195, 231, 237, 253, 265, 289, 306, 313, 315, 337, 345, 365, 381, 392, 405, 427, 433, 474, 484, 543, 548, 582, 654, 679, 734, 768, 872, 899], "ζ = 1/2*": [114, 127, 139, 152, 170, 177, 198, 209, 231, 259, 261, 284, 294, 306, 318, 343, 350, 355, 366, 379, 385, 396, 403, 418, 425, 469, 507, 531, 607, 630, 644, 687, 734, 791, 890, 903], "ζ = 1": [55, 93, 116, 129, 161, 172, 177, 198, 226, 227, 243, 257, 264, 272, 288, 293, 304, 310, 324, 343, 373, 391, 432, 440, 447, 458, 491, 500, 553, 582, 635, 685, 700, 772, 900, 906]}, "(0, 0, ζ)": {"ζ = 0": [0, 0, 0, 123, 132, 155, 173, 185, 195, 226, 237, 254, 264, 289, 293, 313, 328, 335, 346, 369, 389, 395, 419, 430, 441, 481, 489, 495, 544, 552, 582, 684, 691, 743, 890, 930], "ζ = 1/4*": [42, 44, 97, 113, 130, 165, 165, 186, 191, 223, 237, 253, 274, 283, 294, 299, 324, 330, 346, 364, 387, 400, 421, 440, 441, 478, 492, 495, 544, 554, 581, 684, 687, 753, 885, 932], "ζ = 1/2": [63, 72, 97, 118, 158, 161, 163, 184, 193, 222, 237, 251, 263, 284, 292, 298, 317, 324, 337, 375, 382, 403, 422, 441, 448, 473, 495, 496, 544, 556, 581, 683, 685, 763, 879, 934]}}, "density_of_states": {"bin_width_cm-1": 50, "percent_of_modes": [0, 2, 8, 10, 8, 11, 11, 10, 8, 4, 5, 3, 4, 3, 2, 2, 0, 3, 2]}, "mean_frequency_cm-1": 392, "mean_frequency_by_element_cm-1": {"Nb": 267, "V": 310, "O": 438}, "debye_temperature_of_the_mean_frequency_K": 752, "widest_gap_cm-1": 68, "branch_groups": [{"branches": 31, "range_cm-1": [0, 659], "kinetic_energy_percent": {"O": 63, "V": 28}}, {"branches": 3, "range_cm-1": [679, 804], "kinetic_energy_percent": {"O": 89}}, {"branches": 2, "range_cm-1": [872, 934], "kinetic_energy_percent": {"O": 86, "V": 12}}], "zero_point_energy_meV_per_atom": 72.9, "vibrational_free_energy_meV_per_atom": {"50 K": 73, "100 K": 72, "200 K": 65, "298 K": 51, "600 K": -27, "1000 K": -184}, "vibrational_entropy_J_per_K_mol_atoms": {"50 K": 0.6, "100 K": 3.3, "200 K": 10.4, "298 K": 16.9, "600 K": 31.5, "1000 K": 43.6}, "isochoric_heat_capacity_J_per_K_mol_atoms": {"50 K": 1.8, "100 K": 6.5, "200 K": 14.2, "298 K": 18.4, "600 K": 22.8, "1000 K": 24.1}, "isochoric_specific_heat_at_298_K_J_per_g_K": 0.59, "mean_on_site_force_constant_N_per_m": {"Nb": 548, "V": 373, "O": 226}, "rms_displacement_along_one_axis_at_298_K_Å": {"Nb": 0.059, "V": 0.064, "O": 0.084}, "rms_displacement_along_one_axis_at_0_K_Å": {"Nb": 0.031, "V": 0.038, "O": 0.057}, "rms_displacement_by_axis_at_298_K_Å": {"Nb": {"a": 0.06, "b": 0.056, "c": 0.06}, "V": {"a": 0.064, "b": 0.064, "c": 0.066}, "O": {"a": 0.081, "b": 0.087, "c": 0.084}}}, "structure": {"cell": {"a": 12.191, "b": 3.794, "c": 6.59, "beta": 106.45}, "sites": [["Nb", "2a", 0, 0, 0], ["V", "2a", 0.0998, 0, 0.5808], ["V", "2a", 0.2956, 0, 0.9725], ["V", "2a", 0.3963, 0, 0.5445], ["O", "2a", 0.0635, 0, 0.2816], ["O", "2a", 0.1352, 0, 0.9068], ["O", "2a", 0.2497, 0, 0.6453], ["O", "2a", 0.3332, 0, 0.2889], ["O", "2a", 0.4617, 0, 0.9357], ["O", "2a", 0.5569, 0, 0.5713], ["O", "2a", 0.8342, 0, 0.9837], ["O", "2a", 0.9371, 0, 0.6283]], "relaxed_in": "r²SCAN+U (U = 1 eV on V)", "starting_structure": "a calculated one from the Materials Project"}, "ground_state": {"method": "r²SCAN+U", "program": "dft", "energy_above_hull_meV_per_atom": 30, "magnetic_order": "antiferromagnetic"}, "notes_on_the_results": {"notes": ["For the interpolation, each force constant, apart from the dipoles' part, which is summed by Ewald's method, is shared among its pair's periodic images, with weights that fall as the seventh power of their distance, and the shares are then adjusted to meet Born and Huang's conditions of rotational invariance and zero stress. That leaves the modes at the superlattice's own wavevectors as they were calculated.", "The zone's boundary is listed only where a wave doubles the cell. The softest mode there has 38% of its kinetic energy on V, 36% on Nb and 27% on O, and moves the atoms mostly along b. Nb moves furthest.", "The forces are those of its calculated antiferromagnetic order at 0 K.", "The dispersion's lines are in the reciprocal axes of the conventional cell, and run from Γ up to the wave that doubles the primitive cell. A point with * is interpolated, which is least sure for the lowest branches, and can make a real mode imaginary, or an imaginary one real. At ζ = 0 the longitudinal modes have their shift for that direction. On a superlattice under 10 Å across, a low mode with * can be off by half or more, as one was in our test of HfVGe. The moments make some equivalent directions unlike. Each line is only one of those, and its indices don't say which."]}, "run_times": {"this_property": ["r²SCAN+U single point, 325 runs (spin-polarised): from 29 s (24 atoms, 96 k-points) to 2.3 min (48 atoms, 48 k-points) on 16 vCPUs, summing to 6.1 h.", "PBEsol+U single point, 4 runs (24 atoms, spin-polarised): from 9 s (18 k-points, light settings) to 34 s (36 k-points) on 4 vCPUs (AMD EPYC), summing to 71 s.", "PBEsol+U single point (24 atoms, 140 k-points, spin-polarised): 23 s on 16 vCPUs (AMD EPYC).", "PBEsol+U search for the lowest filling of the orbitals, 2 runs (24 atoms, 12 k-points, spin-polarised, light settings): 10 to 50 s each on 4 vCPUs (AMD EPYC).", "PBEsol+U relaxation (24 atoms, 36 k-points, spin-polarised, 7 steps): 24 s on 16 vCPUs (AMD EPYC).", "PBEsol+U single point with band energies, 2 runs (24 atoms, 140 k-points, spin-polarised): 36 s (bands at 37 k-points) and 1.7 min (bands at 101 k-points) on 16 vCPUs.", "PBEsol+U DFPT permittivity and Born charges with their ground state (24 atoms, 80 k-points, 96-point k-mesh for the field's response in a reduced basis, spin-polarised): 8.6 min on 16 vCPUs (AMD EPYC).", "phonopy, phonon spectrum and thermal properties from given force constants (12 atoms): 6 s on 4 vCPUs (AMD EPYC).", "phonopy, phonon spectrum and thermal properties from given force constants (12 atoms): 52 s on 1 vCPU (Intel Xeon).", "phonopy, phonon density of states from given force constants (12 atoms): 22 s on 1 vCPU (Intel Xeon).", "phonopy, phonon dispersion from given force constants (12 atoms): 1 s on 1 vCPU (Intel Xeon).", "Together these used 101 vCPU-hours."]}}